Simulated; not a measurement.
{"formula": "K3Ti8O17", "space_group": "Cm", "property": "electric field gradients and quadrupole couplings", "method": {"name": "r²SCAN+U (U = 1.4 eV on Ti)", "program": "dft", "known_error": "In our tests on 74 crystals, none a known magnet or with a U, 83 quadrupole couplings lay typically 10% from the measured ones, but small ones can be far off, and in four salts with nearly degenerate d orbitals Fe's Mössbauer splittings were mostly 1.6 to 3 times too large."}, "notes": ["The gradients are for atoms at rest. Vzz is the tensor's principal value of largest size. A coupling is the size of eQVzz/h, for the isotope's tabulated quadrupole moment Q (Stone, IAEA, INDC(NDS)-0833, 2021). A site's number counts its element's sites in the structure's order.", "The gradients are those of the magnetic state, whose order, uneven filling of the orbitals or slight distortion can give a site a gradient or an asymmetry that the structure's symmetry forbids. Where it makes a site's atoms differ, the largest is given. An NQR line leaves out the hyperfine field of that order, which would split it.", "The remaining notes are on the crystal's structure and ground state.", "r²SCAN+U can choose the wrong magnetic order, or give one to a crystal that really has none.", "A U can give moments to a compound with one d electron that really has none, as it does the metal SrVO₃, and VO₂, whose ions really pair."], "caution": "Some of these results are doubtful; see the notes after them.", "structure": {"cell": {"a": 15.746, "b": 3.805, "c": 12.107, "beta": 94.95}, "sites": [["K", "2a", 0, 0, 0], ["K", "2a", 0.0484, 0, 0.2918], ["K", "2a", 0.1159, 0, 0.6584], ["Ti", "2a", 0.3153, 0, 0.0049], ["Ti", "2a", 0.3593, 0, 0.2588], ["Ti", "2a", 0.4067, 0, 0.5098], ["Ti", "2a", 0.4491, 0, 0.7643], ["Ti", "2a", 0.6705, 0, 0.9098], ["Ti", "2a", 0.7094, 0, 0.1603], ["Ti", "2a", 0.7547, 0, 0.4143], ["Ti", "2a", 0.8012, 0, 0.6675], ["O", "2a", 0.1973, 0, 0.9275], ["O", "2a", 0.2433, 0, 0.1622], ["O", "2a", 0.2853, 0, 0.4032], ["O", "2a", 0.3303, 0, 0.6486], ["O", "2a", 0.3849, 0, 0.8999], ["O", "2a", 0.4077, 0, 0.1291], ["O", "2a", 0.4503, 0, 0.3699], ["O", "2a", 0.4939, 0, 0.6119], ["O", "2a", 0.5541, 0, 0.8342], ["O", "2a", 0.6177, 0, 0.0677], ["O", "2a", 0.666, 0, 0.3013], ["O", "2a", 0.7093, 0, 0.5443], ["O", "2a", 0.7305, 0, 0.7694], ["O", "2a", 0.7879, 0, 0.0255], ["O", "2a", 0.8319, 0, 0.2696], ["O", "2a", 0.873, 0, 0.5095], ["O", "2a", 0.9205, 0, 0.7494]], "relaxed_in": "r²SCAN+U (U = 1.4 eV on Ti)", "starting_structure": "a calculated one from the Materials Project"}, "values": {"sites": {"K1": {"Vzz_1e21_V_per_m2": 2.09, "asymmetry": 0.49, "isotope": "39K", "quadrupole_coupling_size_MHz": 3.05, "highest_NQR_line_MHz": 1.58}, "K2": {"Vzz_1e21_V_per_m2": 4.45, "asymmetry": 0.11, "isotope": "39K", "quadrupole_coupling_size_MHz": 6.49, "highest_NQR_line_MHz": 3.25}, "K3": {"Vzz_1e21_V_per_m2": 1.95, "asymmetry": 0.4, "isotope": "39K", "quadrupole_coupling_size_MHz": 2.84, "highest_NQR_line_MHz": 1.46}, "Ti1": {"Vzz_1e21_V_per_m2": -2.66, "asymmetry": 0.45, "Vzz_axis": "at 25° to its shortest bond (to O)", "isotope": "49Ti", "quadrupole_coupling_size_MHz": 15.9, "highest_NQR_line_MHz": 3.34}, "Ti2": {"Vzz_1e21_V_per_m2": -3.56, "asymmetry": 0.58, "Vzz_axis": "at 35° to its shortest bond (to O)", "isotope": "49Ti", "quadrupole_coupling_size_MHz": 21.2, "highest_NQR_line_MHz": 4.39}, "Ti3": {"Vzz_1e21_V_per_m2": -4.84, "asymmetry": 0.51, "Vzz_axis": "at 24° to its shortest bond (to O)", "isotope": "49Ti", "quadrupole_coupling_size_MHz": 28.9, "highest_NQR_line_MHz": 6.03}, "Ti4": {"Vzz_1e21_V_per_m2": -1.45, "asymmetry": 0.74, "Vzz_axis": "towards a neighbouring O", "isotope": "49Ti", "quadrupole_coupling_size_MHz": 8.67, "highest_NQR_line_MHz": 1.75}, "Ti5": {"Vzz_1e21_V_per_m2": 3.0, "asymmetry": 0.57, "Vzz_axis": "along b", "isotope": "49Ti", "quadrupole_coupling_size_MHz": 17.9, "highest_NQR_line_MHz": 3.7}, "Ti6": {"Vzz_1e21_V_per_m2": -3.68, "asymmetry": 0.32, "Vzz_axis": "at 19° to its shortest bond (to O)", "isotope": "49Ti", "quadrupole_coupling_size_MHz": 22.0, "highest_NQR_line_MHz": 4.66}, "Ti7": {"Vzz_1e21_V_per_m2": -4.66, "asymmetry": 0.39, "Vzz_axis": "at 34° to its shortest bond (to O)", "isotope": "49Ti", "quadrupole_coupling_size_MHz": 27.8, "highest_NQR_line_MHz": 5.87}, "Ti8": {"Vzz_1e21_V_per_m2": -3.37, "asymmetry": 0.27, "Vzz_axis": "at 18° to its shortest bond (to O)", "isotope": "49Ti", "quadrupole_coupling_size_MHz": 20.1, "highest_NQR_line_MHz": 4.28}, "O1": {"Vzz_1e21_V_per_m2": -3.17, "asymmetry": 0.13, "isotope": "17O", "quadrupole_coupling_size_MHz": 1.96, "highest_NQR_line_MHz": 0.587}, "O2": {"Vzz_1e21_V_per_m2": 2.17, "asymmetry": 0.14, "isotope": "17O", "quadrupole_coupling_size_MHz": 1.34, "highest_NQR_line_MHz": 0.401}, "O3": {"Vzz_1e21_V_per_m2": 2.36, "asymmetry": 0.16, "isotope": "17O", "quadrupole_coupling_size_MHz": 1.46, "highest_NQR_line_MHz": 0.436}, "O4": {"Vzz_1e21_V_per_m2": 1.55, "asymmetry": 0.73, "isotope": "17O", "quadrupole_coupling_size_MHz": 0.959, "highest_NQR_line_MHz": 0.265}, "O5": {"Vzz_1e21_V_per_m2": 1.62, "asymmetry": 0.23, "isotope": "17O", "quadrupole_coupling_size_MHz": 1.0, "highest_NQR_line_MHz": 0.297}, "O6": {"Vzz_1e21_V_per_m2": 1.83, "asymmetry": 0.76, "isotope": "17O", "quadrupole_coupling_size_MHz": 1.13, "highest_NQR_line_MHz": 0.311}, "O7": {"Vzz_1e21_V_per_m2": 0.76, "asymmetry": 0.25, "isotope": "17O", "quadrupole_coupling_size_MHz": 0.469, "highest_NQR_line_MHz": 0.139}, "O8": {"Vzz_1e21_V_per_m2": 1.64, "asymmetry": 0.73, "isotope": "17O", "quadrupole_coupling_size_MHz": 1.02, "highest_NQR_line_MHz": 0.281}, "O9": {"Vzz_1e21_V_per_m2": -0.78, "asymmetry": 0.36, "isotope": "17O", "quadrupole_coupling_size_MHz": 0.483, "highest_NQR_line_MHz": 0.141}, "O10": {"Vzz_1e21_V_per_m2": -2.12, "asymmetry": 0.82, "isotope": "17O", "quadrupole_coupling_size_MHz": 1.31, "highest_NQR_line_MHz": 0.358}, "O11": {"Vzz_1e21_V_per_m2": 0.84, "asymmetry": 0.56, "isotope": "17O", "quadrupole_coupling_size_MHz": 0.519, "highest_NQR_line_MHz": 0.148}, "O12": {"Vzz_1e21_V_per_m2": -1.57, "asymmetry": 0.85, "isotope": "17O", "quadrupole_coupling_size_MHz": 0.971, "highest_NQR_line_MHz": 0.263}, "O13": {"Vzz_1e21_V_per_m2": 0.87, "asymmetry": 0.2, "isotope": "17O", "quadrupole_coupling_size_MHz": 0.539, "highest_NQR_line_MHz": 0.161}, "O14": {"Vzz_1e21_V_per_m2": 1.75, "asymmetry": 0.43, "isotope": "17O", "quadrupole_coupling_size_MHz": 1.08, "highest_NQR_line_MHz": 0.314}, "O15": {"Vzz_1e21_V_per_m2": 2.41, "asymmetry": 0.07, "isotope": "17O", "quadrupole_coupling_size_MHz": 1.49, "highest_NQR_line_MHz": 0.446}, "O16": {"Vzz_1e21_V_per_m2": 2.49, "asymmetry": 0.32, "isotope": "17O", "quadrupole_coupling_size_MHz": 1.54, "highest_NQR_line_MHz": 0.454}, "O17": {"Vzz_1e21_V_per_m2": -3.39, "asymmetry": 0.54, "isotope": "17O", "quadrupole_coupling_size_MHz": 2.1, "highest_NQR_line_MHz": 0.599}}}, "ground_state": {"method": "r²SCAN+U", "program": "dft", "energy_above_hull_meV_per_atom": 0, "magnetic_order": "ferromagnetic", "kind_of_order_is_decided_in_this_method": false}, "notes_on_the_results": {"notes": ["Where the asymmetry is near 1, Vzz's sign and axis say little.", "The remaining notes are on the crystal's structure and ground state.", "The magnetic order is undecided, since the lowest states are too close to rank with confidence.", "The electrons with a U may settle in several states, and this is the lowest that a search found in this cell."]}, "run_times": {"this_property": ["r²SCAN+U single point with electric field gradients (28 atoms, 120 k-points, spin-polarised): 83 s on 16 vCPUs (Intel Xeon)."]}}